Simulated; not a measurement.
{"material": "amorphous SiO₂/largely crystalline HfO₂ with an oxide layer of 75% Y and 25% Gd", "family": "dipole layers between amorphous silica and largely crystalline hafnia", "design": {"dopant": "Y", "codopant": "Gd", "share": 25}, "added_cations_1e14_per_cm2": {"Gd": 1.81, "Y": 5.44}, "method": "Learned potentials made this structure. NEP89 quenched the two films, and PET-MAD relaxed them, and then, with every mass set to 25 u, melted the middle of the stack at 5000 K, held it at 3200 K for 4.5 ps, cooled it to 1400 K in 9 ps and then to 100 K, and relaxed it. r²SCAN in VASP at 420 eV (PAW, Γ point, dipole correction) then relaxed it for up to 12 steps, towards 0.12 eV/Å. Atoms tagged 0 stayed where the potentials put them, and those tagged 2 moved as one body. A threshold shift is the vacuum step of a blank, which is the same stack with a layer of HfO₂, less this stack's. The learned potential is poor for open 4f shells, so it melted Y in place of Gd, and only the DFT relaxation tells the two apart. There Gd is trivalent, with its 4f electrons held in the core, so their levels are left out of the gap. Our DFT code has no PAW file of Eu, Gd or Yb with 4f in the core, so VASP calculated these cells. The undoped ones are our DFT code's.", "check_against_measurements": "This method missed its check: for six elements, differences between mean shifts were 0.32 V off, where 0.25 was allowed and predicting no change gives 0.44. That supports a large change's direction, and not its size. The other quantities are unchecked. Measured with Gd alone, in other stacks: about −0.35 V from a cap of unknown dose, though +0.11 V without the gate's silicon overlayer (Caraveo-Frescas et al., Applied Physics Letters, 2012). Measured with Y alone, in other stacks: −0.14 V for 0.1 nm of its oxide, and −0.22 V for 0.7 nm (Zheng et al., IEEE Transactions on Electron Devices, 2022).", "limits": "There is no silicon channel, gate metal or fixed charge, and the layer was put at the interface by hand. The potentials have no explicit long-range electrostatics. PET-MAD's energies favour large dipoles more than r²SCAN's do, so it probably exaggerates differences between layers. The slab's free faces can set its gap. The melt's height is fixed by an assumed volume for each oxide, which the added thickness mostly repeats.", "note": "This is one small glass. Its step scatters from glass to glass by 0.6 to 1.2 V, depending on the layer, so only the mean of many is a prediction. A state's shares are of its weight inside VASP's PAW spheres, and another division would give other shares.", "zero_of_the_shifts": "The blank only adds HfO₂ to HfO₂, which should shift nothing, yet its vacuum step lies 0.26 ± 0.05 V from that of the stack with no layer, for an unknown cause. So the zero of these shifts is unsure by about that much, and those from the blank were mostly more negative than the measured ones.", "threshold_shift_of_all_cells_V": {"mean": -0.417, "standard_error": 0.066, "cells": 128, "mean_from_the_stack_with_no_layer": -0.152}, "r2SCAN": {"vacuum_step_hafnia_less_silica_eV": -1.361, "slab_gap_eV": 4.497, "highest_filled_state_shares": {"Si": 0.01, "O": 0.93, "Hf": 0.0, "Gd": 0.0, "Y": 0.07}, "lowest_empty_state_shares": {"Si": 0.0, "O": 0.15, "Hf": 0.85, "Gd": 0.0, "Y": 0.0}, "threshold_shift_V": -0.614, "largest_force_left_eV_per_angstrom": 0.837, "dopants": {"Gd": {"effective_coordination_number": 5.45, "oxygen_bond_angstrom": 2.252, "share_of_its_oxygens_on_Si": 0.56, "share_of_its_oxygens_on_Hf": 0.33}, "Y": {"effective_coordination_number": 4.86, "oxygen_bond_angstrom": 2.211, "share_of_its_oxygens_on_Si": 0.63, "share_of_its_oxygens_on_Hf": 0.48}}, "Si_O_Si_bridges": 37, "oxygens_on_one_Si": 22, "O_O_bonds": 0}, "structure_from_the_learned_potentials": {"cell_angstrom": [10.5, 10.5, 29.0], "elements": "Si Si O O O Si O Si Si O O Si O O Si O O O O O O Si O O Si Si Si Si O O O Si O O O O Si O Si O O O O O Si O O O Si O O Si O Si O O Si O O O Si O Si O O O O O Si O Si O O O O Hf O Hf O Hf O O Hf O Hf Hf O O Hf O O O Hf O Hf O Hf O O O Hf O Hf O Hf Hf O Hf O O O O O O O O O O O O Hf O O O O Hf Hf O O Hf O O O Hf Hf Hf O Hf O O Hf O O O O O O Gd O O O Y Y O O O O Y O Y Y Y Gd O", "tags": "01101100010001111011011010111101100111011111110010010011101000001100010021211111222212222112121221111122111221211121212122121212122221222111221111111111111111111111", "positions_angstrom": [[5.265, 9.789, 6.11], [7.615, 5.681, 9.234], [9.044, 6.435, 15.96], [4.364, 3.748, 6.515], [8.711, 5.123, 10.326], [1.054, 6.418, 12.348], [2.082, 4.79, 7.166], [4.171, 7.804, 8.123], [0.012, 1.104, 6.837], [3.092, 9.533, 11.985], [4.382, 6.175, 7.843], [0.307, 8.926, 5.845], [2.952, 1.602, 7.32], [6.46, 2.89, 10.813], [10.111, 8.852, 10.942], [4.67, 8.616, 14.041], [5.538, 5.817, 12.686], [5.263, 8.869, 7.488], [10.352, 3.143, 11.231], [9.218, 9.937, 11.726], [6.665, 4.502, 8.636], [4.552, 9.267, 12.577], [1.766, 2.921, 9.072], [0.81, 10.486, 5.949], [0.677, 2.312, 12.386], [8.231, 9.89, 6.082], [6.986, 2.926, 15.723], [6.46, 6.975, 11.936], [0.01, 7.726, 12.093], [1.71, 1.276, 11.712], [0.596, 0.721, 8.335], [7.657, 6.348, 16.794], [5.406, 9.5, 16.355], [3.448, 6.298, 5.474], [4.139, 8.991, 5.184], [7.656, 7.422, 12.867], [2.203, 10.417, 11.0], [2.772, 1.376, 15.02], [2.056, 1.378, 8.653], [4.367, 4.267, 10.071], [9.339, 8.211, 9.692], [2.047, 3.713, 16.039], [6.67, 6.525, 10.352], [5.495, 10.02, 20.285], [10.194, 4.488, 10.294], [1.497, 3.235, 13.439], [1.498, 8.148, 5.054], [10.365, 4.466, 8.642], [9.036, 0.288, 13.11], [6.758, 9.815, 5.424], [2.825, 8.132, 7.265], [5.683, 3.509, 9.553], [8.307, 6.558, 7.935], [2.994, 7.885, 5.657], [3.855, 7.927, 9.65], [2.921, 0.474, 9.665], [2.565, 2.935, 14.669], [8.932, 0.849, 6.474], [7.628, 1.013, 13.181], [9.318, 9.075, 5.156], [3.603, 5.219, 6.735], [0.397, 2.699, 6.727], [4.455, 2.186, 7.122], [5.073, 0.924, 6.284], [6.337, 6.39, 15.822], [0.757, 5.493, 11.026], [5.297, 2.321, 8.521], [10.45, 8.149, 7.264], [1.056, 3.74, 7.835], [5.271, 0.191, 12.829], [9.045, 8.014, 8.093], [8.076, 9.159, 7.515], [2.055, 5.768, 23.886], [3.523, 10.141, 18.141], [9.05, 5.768, 23.882], [9.123, 8.822, 18.733], [0.271, 9.99, 18.292], [3.857, 6.198, 19.779], [2.053, 7.182, 19.939], [7.25, 1.0, 19.873], [9.044, 2.958, 23.942], [2.049, 0.517, 23.892], [0.301, 1.809, 23.52], [0.305, 0.556, 21.936], [9.083, 3.372, 18.334], [9.057, 9.647, 22.422], [9.055, 0.519, 23.894], [0.301, 3.282, 22.134], [3.802, 7.058, 23.518], [0.417, 4.852, 18.045], [6.834, 3.689, 14.262], [5.552, 8.208, 23.945], [7.374, 6.092, 19.875], [5.548, 0.517, 23.878], [1.942, 8.605, 18.436], [7.31, 0.55, 21.936], [2.053, 4.395, 22.415], [9.075, 4.664, 20.137], [1.911, 4.634, 20.213], [3.757, 2.25, 18.094], [5.372, 3.478, 18.584], [7.639, 5.177, 17.977], [9.048, 4.393, 22.416], [7.288, 5.804, 21.936], [0.285, 6.042, 19.786], [3.696, 0.784, 19.839], [9.15, 9.954, 20.362], [5.545, 4.398, 22.419], [2.055, 2.96, 23.943], [3.843, 7.555, 18.183], [2.052, 8.21, 23.944], [8.918, 9.67, 14.332], [2.036, 9.904, 20.257], [9.081, 1.962, 19.938], [7.307, 8.528, 22.133], [0.319, 2.297, 18.198], [5.548, 5.766, 23.897], [5.716, 3.719, 16.492], [3.79, 0.548, 21.931], [5.371, 1.982, 20.01], [5.553, 9.639, 22.415], [5.545, 2.958, 23.943], [3.722, 4.791, 18.367], [3.803, 8.524, 22.125], [7.193, 2.584, 18.523], [3.797, 1.808, 23.512], [2.005, 3.455, 18.477], [3.799, 3.272, 22.118], [5.653, 4.691, 20.198], [7.302, 7.057, 23.52], [0.305, 8.528, 22.123], [0.307, 5.805, 21.931], [7.295, 3.278, 22.124], [0.319, 0.87, 19.797], [0.305, 7.062, 23.514], [2.054, 9.646, 22.417], [3.807, 5.801, 21.934], [5.198, 5.031, 14.627], [1.88, 7.922, 16.42], [2.06, 1.999, 19.984], [7.298, 1.811, 23.514], [9.057, 8.208, 23.946], [0.158, 7.48, 18.318], [8.973, 7.27, 20.116], [5.418, 8.216, 11.67], [0.995, 9.491, 10.492], [0.488, 6.054, 13.849], [6.606, 9.953, 14.566], [10.192, 1.384, 13.27], [7.557, 7.636, 17.839], [7.521, 10.177, 18.4], [1.204, 5.795, 15.995], [3.947, 6.178, 10.805], [4.064, 3.41, 14.051], [6.319, 1.423, 15.541], [3.51, 5.834, 15.256], [5.696, 7.176, 19.921], [4.252, 0.927, 16.416], [2.592, 6.695, 12.366], [5.664, 8.868, 18.476], [9.319, 7.529, 14.084], [5.936, 2.293, 12.706], [3.956, 7.798, 15.895], [8.452, 3.077, 16.366]]}, "structure_after_r2SCAN": {"cell_angstrom": [10.5, 10.5, 29.0], "elements": "Si Si O O O Si O Si Si O O Si O O Si O O O O O O Si O O Si Si Si Si O O O Si O O O O Si O Si O O O O O Si O O O Si O O Si O Si O O Si O O O Si O Si O O O O O Si O Si O O O O Hf O Hf O Hf O O Hf O Hf Hf O O Hf O O O Hf O Hf O Hf O O O Hf O Hf O Hf Hf O Hf O O O O O O O O O O O O Hf O O O O Hf Hf O O Hf O O O Hf Hf Hf O Hf O O Hf O O O O O O Gd O O O Y Y O O O O Y O Y Y Y Gd O", "tags": "01101100010001111011011010111101100111011111110010010011101000001100010021211111222212222112121221111122111221211121212122121212122221222111221111111111111111111111", "positions_angstrom": [[5.265, 9.789, 6.11], [7.575, 5.726, 9.19], [8.898, 6.868, 15.824], [4.364, 3.748, 6.515], [8.628, 5.151, 10.301], [1.052, 6.474, 12.262], [2.082, 4.79, 7.166], [4.171, 7.804, 8.123], [0.012, 1.104, 6.837], [3.201, 9.647, 11.948], [4.382, 6.175, 7.843], [0.307, 8.926, 5.845], [2.952, 1.602, 7.32], [6.988, 2.624, 10.521], [10.197, 8.947, 10.856], [5.034, 8.9, 13.768], [5.403, 6.285, 12.433], [5.263, 8.869, 7.488], [10.269, 3.134, 11.148], [9.357, 10.08, 11.624], [6.665, 4.502, 8.636], [4.755, 9.627, 12.347], [1.797, 2.936, 9.066], [0.81, 10.486, 5.949], [0.693, 2.407, 12.297], [8.231, 9.89, 6.082], [6.985, 3.511, 15.436], [6.422, 7.326, 11.638], [0.106, 7.839, 11.999], [1.726, 1.366, 11.622], [0.596, 0.721, 8.335], [7.488, 6.889, 16.595], [5.301, 10.132, 16.134], [3.448, 6.298, 5.474], [4.139, 8.991, 5.184], [7.737, 7.484, 12.485], [2.263, 10.489, 10.975], [2.741, 1.843, 14.893], [2.056, 1.378, 8.653], [4.846, 4.003, 10.513], [9.367, 8.264, 9.668], [1.975, 4.214, 15.828], [6.593, 6.675, 10.127], [5.444, 10.733, 20.002], [10.105, 4.503, 10.273], [1.456, 3.502, 13.209], [1.498, 8.148, 5.054], [10.365, 4.466, 8.642], [9.109, 0.458, 12.98], [6.758, 9.815, 5.424], [2.825, 8.132, 7.265], [5.959, 3.346, 9.546], [8.307, 6.558, 7.935], [2.994, 7.885, 5.657], [3.892, 7.836, 9.668], [2.993, 0.518, 9.633], [2.492, 3.385, 14.489], [8.932, 0.849, 6.474], [7.753, 1.282, 12.964], [9.318, 9.075, 5.156], [3.603, 5.219, 6.735], [0.397, 2.699, 6.727], [4.455, 2.186, 7.122], [5.073, 0.924, 6.284], [6.201, 6.93, 15.6], [0.637, 5.516, 11.008], [5.297, 2.321, 8.521], [10.45, 8.149, 7.264], [1.056, 3.74, 7.835], [5.234, 0.639, 12.646], [9.045, 8.014, 8.093], [8.076, 9.159, 7.515], [1.993, 6.503, 23.584], [3.477, 10.814, 17.9], [8.988, 6.503, 23.58], [9.056, 9.466, 18.461], [0.203, 10.635, 18.019], [3.76, 6.853, 19.493], [1.976, 7.875, 19.644], [7.188, 1.649, 19.572], [8.982, 3.694, 23.64], [1.987, 1.252, 23.59], [0.24, 2.544, 23.218], [0.244, 1.291, 21.634], [9.028, 4.003, 18.087], [8.995, 10.382, 22.12], [8.993, 1.254, 23.592], [0.239, 4.017, 21.832], [3.741, 7.793, 23.216], [0.389, 5.49, 17.811], [6.79, 4.231, 13.96], [5.49, 8.943, 23.643], [7.273, 6.792, 19.605], [5.486, 1.252, 23.576], [1.876, 9.281, 18.143], [7.248, 1.286, 21.634], [1.991, 5.13, 22.113], [9.002, 5.362, 19.825], [1.893, 5.351, 19.938], [3.738, 2.925, 17.869], [5.373, 4.168, 18.322], [7.332, 5.73, 17.784], [8.986, 5.128, 22.114], [7.226, 6.539, 21.634], [0.218, 6.727, 19.502], [3.651, 1.49, 19.558], [9.087, 10.644, 20.06], [5.484, 5.133, 22.117], [1.993, 3.695, 23.641], [3.771, 8.2, 17.918], [1.991, 8.945, 23.642], [8.88, 9.836, 14.178], [1.965, 10.617, 19.974], [9.016, 2.629, 19.65], [7.245, 9.263, 21.831], [0.264, 2.952, 17.941], [5.486, 6.501, 23.595], [5.656, 4.24, 16.189], [3.728, 1.284, 21.629], [5.342, 2.683, 19.745], [5.491, 10.374, 22.113], [5.483, 3.693, 23.641], [3.674, 5.445, 18.076], [3.742, 9.259, 21.823], [7.141, 3.172, 18.213], [3.736, 2.544, 23.21], [1.972, 4.085, 18.237], [3.738, 4.007, 21.816], [5.582, 5.381, 19.938], [7.24, 7.792, 23.218], [0.244, 9.263, 21.821], [0.245, 6.54, 21.629], [7.233, 4.013, 21.822], [0.263, 1.533, 19.502], [0.243, 7.797, 23.212], [1.992, 10.381, 22.115], [3.745, 6.536, 21.632], [5.095, 5.52, 14.4], [1.827, 8.521, 16.176], [1.999, 2.682, 19.717], [7.236, 2.546, 23.212], [8.996, 8.943, 23.644], [0.087, 8.137, 18.046], [8.898, 7.954, 19.845], [5.721, 8.77, 11.355], [1.1, 9.539, 10.408], [0.474, 6.247, 13.783], [6.655, 10.403, 14.436], [10.313, 1.475, 13.275], [7.458, 8.199, 17.624], [7.454, 10.786, 18.117], [1.241, 6.339, 15.855], [3.944, 5.976, 10.679], [3.966, 3.921, 13.908], [6.405, 1.984, 15.25], [3.464, 6.356, 15.107], [5.591, 7.856, 19.697], [4.326, 1.619, 16.197], [2.612, 6.605, 12.197], [5.567, 9.511, 18.238], [9.228, 7.696, 13.859], [6.111, 2.65, 12.413], [3.904, 8.408, 15.602], [8.417, 3.758, 16.122]]}, "run_times": ["melt and quench of 2 cells with the learned potential PET-MAD, 64 runs (164 atoms): 2,762 to 4,802 s each on 4 vCPUs (AMD EPYC, Intel Xeon).", "r²SCAN relaxation in VASP, 128 runs (164 atoms): 996 to 7,577 s each on 16 vCPUs (AMD EPYC, Intel Xeon).", "HSE06 single point in VASP, 4 runs (164 atoms): 1,537 to 2,194 s each on 16 vCPUs (AMD EPYC, Intel Xeon)."]}